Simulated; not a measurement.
{"formula": "PdPtAu4", "space_group": "Amm2", "property": "relaxed structure and formation energy", "method": {"name": "r²SCAN", "program": "dft", "known_error": "On alloys and other crystals with few anions or none in our tests, it missed measured formation enthalpies by 0.05 eV per atom and volumes by 1.5% on average. Its competing phases and elements may have used any of our builds. Put on one zero, their energies agreed within 0.13 meV per atom in nine of ten, but about one magnetic run in fifty ended in another state."}, "notes": ["A learned potential took the relaxation's first steps, and DFT finished it. No distortion of lower symmetry was looked for, except any that an order of spins or orbitals brings, so the crystal may be unstable against one.", "The values with spin–orbit coupling rest on a further run, with no atom moved. All the others leave it out.", "The hull is built from a list of measured and predicted phases of these elements, in the same method. Most of those were relaxed by a learned potential and then loosely by DFT, which in a few left the potential's cell as it was.", "In our tests the cohesive energies of 22 transition metals missed by 0.4 eV per atom on average, and a compound carries its elements' errors in proportion.", "The states at the Fermi level are averaged over about 0.1 eV.", "A label such as Au1 counts that element's sites, in the structure's order.", "The formation energy is relative to fcc Pd (ferromagnetic in r²SCAN, unlike the real metal; the moments lower that metal by about 10 meV per Pd atom), fcc Pt and fcc Au.", "Our list of phases has no other structure of this formula, so none was compared."], "structure": {"cell": {"a": 4.807, "b": 2.854, "c": 14.608}, "sites": [["Pd", "2a", 0, 0, 0], ["Pt", "2b", 0.5, 0, 0.2206], ["Au", "2a", 0, 0, 0.3346], ["Au", "2a", 0, 0, 0.6663], ["Au", "2b", 0.5, 0, 0.5548], ["Au", "2b", 0.5, 0, 0.8874]], "relaxed_in": "r²SCAN", "before_relaxation": {"source": "a calculated one from the Alexandria database", "space_group": "Amm2", "cell": {"a": 4.815, "b": 2.892, "c": 14.814}, "sites": [["Pd", "2a", 0, 0, 0], ["Pt", "2b", 0.5, 0, 0.2197], ["Au", "2a", 0, 0, 0.3343], ["Au", "2a", 0, 0, 0.6663], ["Au", "2b", 0.5, 0, 0.5539], ["Au", "2b", 0.5, 0, 0.8867]]}}, "values": {"formation_energy_eV_per_atom": -0.011, "energy_above_hull_meV_per_atom": 52, "cohesive_energy_eV_per_atom": 3.92, "band_gap_eV": 0.0, "states_at_fermi_level_per_eV_per_atom": 0.31, "unenhanced_sommerfeld_coefficient_mJ_per_K2_per_mol_of_atoms": 0.74, "density_g_per_cm3": 18.05, "volume_Å3_per_atom": 16.7, "magnetic_order": "none", "formation_energy_with_spin_orbit_eV_per_atom": -0.019, "band_gap_with_spin_orbit_eV": 0.0, "states_at_fermi_level_with_spin_orbit_per_eV_per_atom": 0.34, "dimensions_of_bonding": 3, "is_polar": true, "nearest_neighbours_Å": {"Pd–Au": 2.81, "Pt–Au": 2.81}, "neighbours": {"Pd": "10 Au (2 at 2.81, 2 at 2.82 and 6 at 2.91 Å) and 2 Pd at 2.85 Å [anticuboctahedron]", "Pt": "10 Au at 2.81 to 2.92 Å and 2 Pt at 2.85 Å [anticuboctahedron]", "Au1": "2 Pd at 2.81 Å, 8 Au (2 at 2.84, 2 at 2.85 and 4 at 2.90 Å) and 2 Pt at 2.92 Å [anticuboctahedron]", "Au2": "2 Pd at 2.82 Å, 6 Au (2 at 2.84, 2 at 2.85 and 2 at 2.90 Å) and 4 Pt at 2.91 Å [anticuboctahedron]", "Au3": "2 Pt at 2.81 Å, 6 Au (2 at 2.83, 2 at 2.85 and 2 at 2.90 Å) and 4 Pd at 2.91 Å [anticuboctahedron]", "Au4": "2 Pt at 2.82 Å, 8 Au (2 at 2.83, 2 at 2.85 and 4 at 2.90 Å) and 2 Pd at 2.91 Å [anticuboctahedron]"}, "lowest_mixture_of_other_formulas": [{"formula": "PdAu5", "space_group": "Cmmm", "share_of_atoms": 0.5, "formation_energy_eV_per_atom": -0.064, "structure_is_from": "Alexandria"}, {"formula": "PdAu3", "space_group": "I4/mmm", "share_of_atoms": 0.333, "formation_energy_eV_per_atom": -0.092, "structure_is_from": "the Materials Project"}, {"formula": "Pt", "share_of_atoms": 0.167}], "energy_above_that_mixture_meV_per_atom": 52}, "notes_on_the_results": {"notes": ["No lower state came from starting with parallel or opposed spins."]}, "run_times": {"relaxation_and_ground_state": ["The learned potential PET-MAD, first guess at the structure, which DFT may not use (6 atoms): 13 s on 4 vCPUs (AMD EPYC).", "r²SCAN single point, 9 runs: from 13 s (6 atoms, 320 k-points, light settings) to 51 s (12 atoms, 160 k-points, spin-polarised, light settings) on 4 vCPUs (AMD EPYC), summing to 3.9 min.", "r²SCAN single point, 2 runs (12 atoms, spin-polarised, light settings): 19 s (160 k-points) and 24 s (192 k-points) on 16 vCPUs (AMD EPYC).", "r²SCAN relaxation (6 atoms, 360 k-points, 6 steps): 34 s on 4 vCPUs (AMD EPYC).", "r²SCAN relaxation (6 atoms, 972 k-points, 5 steps): 19 s on 16 vCPUs (AMD EPYC).", "r²SCAN single point with band energies (6 atoms, 450 k-points, bands at 375 k-points): 15 s on 16 vCPUs (AMD EPYC).", "r²SCAN single point with density of states (6 atoms, 200 k-points, 1,600-point k-mesh for the density of states): 27 s on 4 vCPUs (AMD EPYC).", "r²SCAN+SOC single point with density of states (6 atoms, 200 k-points, 1,600-point k-mesh for the density of states): 32 s on 16 vCPUs (AMD EPYC).", "Together these used 50 vCPU-minutes."]}}